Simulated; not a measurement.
{"formula": "Sr3Cu2Fe2O5S2", "space_group": "I4/mmm", "property": "surface energy and band edges", "of": {"face": "(1 0 1)", "termination": "half a plane of Sr, with O at 0.31 Å beneath it as cut"}, "method": {"name": "r²SCAN on a slab, with HSE06 for the band edges that are marked so", "program": "dft", "known_error": "Magnets with a gap are untested, and on ten faces of other crystals ionisation energies were on average 0.8 eV too low in r²SCAN and 0.4 eV off in HSE06, and up to 1.7 and 1.1 too low."}, "notes": ["The slab was started in the crystal's magnetic order, and no other was tried at the face.", "The band edges are the crystal's own, and leave out the face's states in the gap.", "The moments are sizes, for each element's outermost atoms, however deep those lie. Each is within a sphere whose radius is about 0.4 of its atom's shortest bond, so a change in that bond at the face changes the value by that alone.", "The cut leaves half of one plane on each side, and a face that ends in a whole plane can have very different values.", "The cut breaks 15.3 Sr–O (2.52 to 2.90 Å), 7.7 Sr–S (3.13 Å), 3.8 Cu–S (2.40 Å) and 3.8 Fe–O (1.97 Å) bonds per nm², besides 3.8 Cu–Cu (2.76 Å) contacts, for the two new faces together.", "The slab's atoms weren't shaken in DFT, so any distortion that orders the orbitals at the face may have been missed. In our tests with a U on six faces whose ions have a choice of orbitals, shaking lowered two surface energies, by 12 and 23%.", "The slab is bare and stoichiometric. A learned potential (PET-OMat) chose its cut and starting positions, from which r²SCAN relaxed it, with its middle held. A reconstruction may have been missed.", "The remaining notes are on the crystal's structure and ground state.", "r²SCAN can choose the wrong magnetic order, or give one to a crystal that really has none."], "caution": "The crystal's structure or ground state is in some doubt; see the notes after the results.", "values": {"surface_energy_J_per_m2": 1.0, "ionisation_energy_eV": 3.15, "electron_affinity_eV": 2.28, "ionisation_energy_hse06_eV": 3.72, "electron_affinity_hse06_eV": 1.4, "gap_at_face_eV": 0.33, "filled_surface_states_above_valence_top_eV": 0.31, "empty_surface_states_below_conduction_bottom_eV": 0.24, "tensile_surface_stress_averaged_over_directions_N_per_m": 1.0, "outer_atoms_move_out_from_slab_middle_A": {"Sr": -0.33}, "moment_within_spheres_of_topmost_atoms_μB": {"Fe": 3.51}, "their_moment_within_spheres_in_the_crystal_μB": {"Fe": 3.58}}, "structure": {"cell": {"a": 3.901, "c": 26.477}, "sites": [["Sr", "2a", 0, 0, 0], ["Sr", "4e", 0, 0, 0.1414], ["Cu", "4d", 0, 0.5, 0.25], ["Fe", "4e", 0, 0, 0.4291], ["O", "2b", 0, 0, 0.5], ["O", "8g", 0, 0.5, 0.0811], ["S", "4e", 0, 0, 0.3028]], "relaxed_in": "r²SCAN", "starting_structure": "a calculated one from the Materials Project", "slab": {"atoms": 140, "thickness_A": 19.3, "surface_cell": {"a": 7.8, "b": 13.52, "gamma": 98.3}}}, "ground_state": {"method": "r²SCAN", "program": "dft", "energy_above_hull_meV_per_atom": 0, "magnetic_order": "antiferromagnetic"}, "notes_on_the_results": {"notes": ["Another cut of this face gives 0.95 J/m², as the mean of its two sides.", "The remaining notes are on the crystal's structure and ground state.", "Without a U, the gap in r²SCAN of a compound with moments on an open d shell can be several times too narrow."]}, "run_times": {"this_property": ["The learned potential PET-OMat, first guess at the structure, which DFT may not use (28 atoms): 9 s on 4 vCPUs (Intel Xeon).", "The learned potential PET-OMat, screening and relaxations of candidate slabs, 4 runs: from 86 s (at most 96 atoms, 1 face) to 3.9 min (at most 197 atoms, 6 faces) on 16 vCPUs (AMD EPYC), summing to 10 min.", "r²SCAN single point, 17 runs (spin-polarised): from 35 s (28 atoms, 108 k-points) to 31 min (168 atoms, 8 k-points, cell with vacuum) on 16 vCPUs (AMD EPYC), summing to 1.9 h.", "r²SCAN single point (168 atoms, 28 k-points, spin-polarised, cell with vacuum): 38 min on 32 vCPUs (Intel Xeon).", "r²SCAN single point (28 atoms, 9 k-points, spin-polarised, cell with vacuum): 48 s on 4 vCPUs (AMD EPYC).", "r²SCAN relaxation in a fixed cell, 8 runs (spin-polarised, cell with vacuum): from 40 s (28 atoms, 16 k-points, 5 steps) to 11 min (140 atoms, 6 k-points, 10 steps) on 16 vCPUs (AMD EPYC), summing to 46 min.", "r²SCAN relaxation in a fixed cell (168 atoms, 15 k-points, spin-polarised, cell with vacuum, 5 steps): 7.9 min on 32 vCPUs (AMD EPYC).", "HSE06 single point with band energies (28 atoms, 20 k-points, bands at 3 k-points, spin-polarised): 1.7 min on 16 vCPUs (AMD EPYC).", "r²SCAN single point with band energies (28 atoms, 20 k-points, bands at 1 k-point, spin-polarised): 39 s on 4 vCPUs (AMD EPYC).", "r²SCAN single point with band energies, 4 runs (spin-polarised): from 22 s (28 atoms, 60 k-points, bands at 1 k-point) to 21 min (140 atoms, 12 k-points, bands at 17 k-points, cell with vacuum) on 16 vCPUs (AMD EPYC), summing to 35 min.", "HSE06 single point, 2 runs (6 k-points, spin-polarised, cell with vacuum): 11 min (84 atoms) and 34 min (112 atoms) on 32 vCPUs (Intel Xeon).", "HSE06 single point, 2 runs (spin-polarised, cell with vacuum): 86 s (28 atoms, 9 k-points) and 20 min (84 atoms, 6 k-points) on 16 vCPUs (AMD EPYC).", "Together these used 109 vCPU-hours.", "These runs were for 5 cuts of its faces together."]}}